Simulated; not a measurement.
{"layers_of": "C6H6", "formula": "C6H6", "series": "Only the coverage changes.", "abbreviations": {"C6H6": "benzene, C6H6"}, "face": "Mo(321)", "about": "Part of a network of reactions for the thermal atomic layer deposition of Mo on itself. The slab was cut from the crystal at rev-vdW-DF2's lattice (a = 3.149 Å), and is 8.2 Å thick, with its lowest 45% of atoms held. It has narrow (110) terraces, between close-packed steps. In rev-vdW-DF2's tests of this slab with Cl, CO and an adatom, a finer k-mesh than the energies' moved an energy of adsorption by up to 0.02 eV (0.9%), a wider cell (where the site was the same) by 0.010 eV (0.5%), and more held layers by 0.007 eV (0.4%), where the percentages are of those energies' mean size.", "method": "Plane-wave PAW DFT in our DFT code. rev-vdW-DF2 made the structures and vibrations, from starts that learned potentials proposed, and r²SCAN+rVV10, optB88-vdW and RPBE are single points on those structures. optB88-vdW is close kin to rev-vdW-DF2, so their agreement shows little. RPBE has no dispersion, so it binds large fragments too weakly, to the slab and to each other. A star marks what is adsorbed. Energies are electronic, with no zero-point energy unless they say so. PET-MAD ran with D3 dispersion. The slab is Mo99, with its lowest 45 atoms held, in a cell of 1.67 nm² by 27.5 Å, with a dipole correction. Its k-mesh is 2×2 shifted for structures and 2×2 shifted for energies, which are extrapolated from a Gaussian smearing of 0.2 eV. Each energy had a search for lower electronic states. rev-vdW-DF2's also tested for a magnet, and the other methods have spin only where it found one. Each layer is the lowest that was found with every copy whole and touching the slab, and with no atom of the slab over about 1.8 Å from its site. It has to repeat with the cell, so an order that doesn't fit is missed. Copies may not come within bonding distance, of about 1.25 single bonds, except by metal, Si or B atoms, or as bare P. Nothing here tests a layer against breaking up, or against a compound of the film. The cell holds only a few copies, and some counts can't pack evenly in it. So where the binding jumps, and by how much, depends on the cell as well as on the ligand. ", "known_errors": ["Against 9 binding energies of H, O and small molecules on Ru, Rh and Ir, derived from measurements, the mean absolute error was 0.33 eV (29% of the mean size) in rev-vdW-DF2, 0.49 (43%) in r²SCAN+rVV10, 0.33 (29%) in optB88-vdW and 0.29 (25%) in RPBE. In rev-vdW-DF2, all of them were too strong. RPBE's error is mostly that of NH₃ and two alkanes, which it binds too weakly or not at all. In rev-vdW-DF2, 7 differences between them of over 0.2 eV (0.61 on average) were 25% off, and 100% had the right sign. So rev-vdW-DF2 missed our pass mark (0.2 eV and 25%, with differences under 50% off and 85% right in sign). Trends between faces are barely tested. No measured case had a halogen, a precursor or a large ligand, or was on Mo or a compound.", "Against the 7 densest layers seen in vacuum on Ru and Rh, the mean absolute error was 0.10 of a layer (17% of the mean size) in rev-vdW-DF2, 0.14 (23%) in r²SCAN+rVV10, 0.10 (17%) in optB88-vdW and 0.08 (14%) in RPBE. Ours end where one more molecule binds by under 30 kT, partly at assumed temperatures, and Cl's and Br's were 56% and 31% too dense in rev-vdW-DF2, though slow sticking may limit the measured ones. Against 2 measured falls of binding with coverage on Ru, the mean absolute error was 0.18 eV (41% of the mean size) in rev-vdW-DF2, 0.15 (34%) in r²SCAN+rVV10, 0.18 (40%) in optB88-vdW and 0.07 (16%) in RPBE. So rev-vdW-DF2 met our pass mark (20% in the layers, and 0.2 eV and 50% in the falls). No measured case was of a large ligand, or on Mo or a compound.", "For 42 random fragments and faces, a search twice as long from another seed differed by 0.010 eV a copy on average over 216 counts (4% of their mean change with coverage), and 0.24 at worst, where no atom of the slab had moved by over 0.8 Å. Where one had, it was 0.037 eV a copy on average over 69 counts (11% of their mean change with coverage), and 0.23 at worst.", "In 54 random cases with no spin in the narrower cells, VASP's r²SCAN+rVV10 gave the changes in a copy's mean energy with coverage within 0.011 eV of this program's on average (2.4% of their mean size), and 0.05 eV at worst."], "search": "At each count the learned potential PET-MAD began 80 to 96 relaxations, of ordered and random arrangements and of changes to the lowest. Another learned potential also ranked the lowest, with short anneals. DFT relaxed up to 5 of each count, and a lower one may exist.", "reaction": "C6H6(g) → C6H6*", "how_to_read": "A further copy's energy is the mean for those added since the row before. Structures have z from the clean slab's highest atom, and leave out H. Distances between copies leave out H.", "clean_face_in_rev-vdW-DF2": {"sides_Å": [[13.63, 0.0], [-6.0, 12.24]], "repeats_of_its_smallest_cell": 9, "work_function_eV": 4.46, "highest_atoms_Å": "Mo -0.88 3.43 -2.32; Mo 1.48 4.79 -2.32; Mo -2.70 10.23 -2.32; Mo 3.84 6.15 -2.32; Mo -0.34 11.59 -2.32; Mo 6.21 7.51 -2.32; Mo 8.02 0.71 -2.32; Mo 8.57 8.87 -2.32; Mo 10.39 2.07 -2.32; Mo 10.74 5.07 -1.45; Mo -0.53 6.43 -1.45; Mo -4.72 11.87 -1.45; Mo 1.83 7.79 -1.45; Mo 3.65 0.98 -1.45; Mo 4.19 9.15 -1.45; Mo 6.01 2.35 -1.45; Mo 6.55 10.51 -1.45; Mo 8.37 3.70 -1.45; Mo 12.88 1.24 -0.74; Mo 1.61 2.60 -0.74; Mo -2.57 8.04 -0.74; Mo 3.98 3.96 -0.74; Mo -0.21 9.40 -0.74; Mo 6.34 5.32 -0.74; Mo 2.16 10.76 -0.74; Mo 8.70 6.68 -0.74; Mo 4.52 12.12 -0.74; Mo -0.36 4.25 0.00; Mo 2.00 5.61 0.00; Mo -2.18 11.05 0.00; Mo 4.36 6.97 0.00; Mo 6.18 0.16 0.00; Mo 6.73 8.33 0.00; Mo 8.55 1.52 0.00; Mo -4.54 9.69 0.00; Mo 10.91 2.89 0.00"}, "layers": [{"copies": 1, "per_nm²": 0.6, "each_further_copy_eV": {"rev-vdW-DF2": -2.49, "r²SCAN+rVV10": -2.84, "optB88-vdW": -2.28, "RPBE": -0.98, "range": "1.86 eV, 87% of their mean size (0.56 eV without RPBE)", "signs": "agree"}, "in_rev-vdW-DF2": {"copies_by_their_bonds": {"C to 1 Mo (×2); C to 2 Mo (×4)": 1}, "bonds_to_the_slab_Å": {"C–Mo": "2.23 to 2.66"}, "mean_bader_charge_e": -1.07, "work_function_eV": 4.1, "largest_move_of_a_slab_atom_Å": 0.18, "structure_Å": "C 5.75 7.37 1.98; C 6.10 5.97 1.62; C 7.55 5.67 1.42; C 8.57 6.68 1.65; C 8.14 8.06 1.89; C 6.78 8.34 2.24"}}, {"copies": 2, "per_nm²": 1.2, "each_further_copy_eV": {"rev-vdW-DF2": -2.44, "r²SCAN+rVV10": -2.81, "optB88-vdW": -2.24, "RPBE": -0.91, "range": "1.90 eV, 90% of their mean size (0.57 eV without RPBE)", "signs": "agree"}, "mean_of_all_copies_eV": {"rev-vdW-DF2": -2.47, "r²SCAN+rVV10": -2.82, "optB88-vdW": -2.26, "RPBE": -0.95}, "in_rev-vdW-DF2": {"copies_by_their_bonds": {"C to 1 Mo (×2); C to 2 Mo (×4)": 2}, "bonds_to_the_slab_Å": {"C–Mo": "2.22 to 2.67"}, "to_the_nearest_other_copy_Å": "5.05", "mean_bader_charge_e": -1.11, "work_function_eV": 3.82, "largest_move_of_a_slab_atom_Å": 0.19, "structure_Å": "C 7.57 0.55 1.99; C 7.92 -0.85 1.62; C 9.36 -1.16 1.42; C 10.38 -0.16 1.64; C 9.97 1.22 1.87; C 8.61 1.52 2.23; C 1.06 4.66 1.99; C 1.40 3.27 1.62; C 2.84 2.95 1.41; C 3.87 3.96 1.63; C 3.45 5.34 1.88; C 2.10 5.63 2.24"}}, {"copies": 3, "per_nm²": 1.8, "each_further_copy_eV": {"rev-vdW-DF2": -2.44, "r²SCAN+rVV10": -2.79, "optB88-vdW": -2.24, "RPBE": -0.88, "range": "1.91 eV, 91% of their mean size (0.55 eV without RPBE)", "signs": "agree"}, "mean_of_all_copies_eV": {"rev-vdW-DF2": -2.46, "r²SCAN+rVV10": -2.81, "optB88-vdW": -2.25, "RPBE": -0.93}, "in_rev-vdW-DF2": {"copies_by_their_bonds": {"C to 1 Mo (×2); C to 2 Mo (×4)": 3}, "bonds_to_the_slab_Å": {"C–Mo": "2.22 to 2.64"}, "to_the_nearest_other_copy_Å": "5.04 to 5.05", "mean_bader_charge_e": -1.15, "work_function_eV": 3.59, "largest_move_of_a_slab_atom_Å": 0.19, "structure_Å": "C -1.31 3.30 2.00; C -0.97 1.90 1.62; C 0.47 1.59 1.41; C 1.50 2.59 1.63; C 1.08 3.98 1.86; C -0.27 4.27 2.23; C 5.79 7.37 2.00; C 6.12 5.98 1.62; C 7.56 5.66 1.41; C 8.59 6.66 1.63; C 8.18 8.04 1.86; C 6.83 8.34 2.23; C -0.76 11.46 2.00; C -0.42 10.06 1.62; C 1.02 9.74 1.41; C 2.05 10.74 1.63; C 1.64 12.13 1.86; C 0.28 12.43 2.23"}}, {"copies": 4, "per_nm²": 2.4, "each_further_copy_eV": {"rev-vdW-DF2": -1.84, "r²SCAN+rVV10": -2.09, "optB88-vdW": -1.74, "RPBE": 0.01, "range": "2.10 eV, 148% of their mean size (0.35 eV without RPBE)", "signs": "too near zero to tell"}, "mean_of_all_copies_eV": {"rev-vdW-DF2": -2.3, "r²SCAN+rVV10": -2.63, "optB88-vdW": -2.12, "RPBE": -0.69}, "in_rev-vdW-DF2": {"copies_by_their_bonds": {"C to 1 Mo (×3); C to 2 Mo (×3)": 3, "C to 1 Mo (×2); C to 2 Mo (×4)": 1}, "bonds_to_the_slab_Å": {"C–Mo": "2.18 to 2.67"}, "to_the_nearest_other_copy_Å": "3.12 to 3.37", "mean_bader_charge_e": -1.07, "work_function_eV": 3.54, "largest_move_of_a_slab_atom_Å": 0.17, "structure_Å": "C 5.62 7.27 1.96; C 5.99 5.88 1.59; C 7.43 5.58 1.41; C 8.44 6.58 1.68; C 8.01 7.92 2.07; C 6.64 8.22 2.32; C -0.17 9.44 1.60; C -0.61 10.82 1.84; C -1.95 11.11 2.24; C -2.99 10.13 2.04; C -2.64 8.74 1.65; C -1.20 8.44 1.38; C 2.18 2.59 1.59; C 2.98 3.81 1.53; C 2.46 5.04 2.11; C 1.02 5.16 2.19; C 0.19 3.96 2.26; C 0.80 2.70 1.94; C 9.43 -0.38 1.73; C 10.84 -0.53 1.53; C 11.67 0.65 1.49; C 11.17 1.90 2.06; C 9.73 2.05 2.18; C 8.86 0.87 2.15"}}, {"copies": 5, "per_nm²": 3.0, "each_further_copy_eV": {"rev-vdW-DF2": 0.62, "r²SCAN+rVV10": 0.47, "optB88-vdW": 0.91, "RPBE": 2.99, "range": "2.52 eV, 202% of their mean size (0.44 eV without RPBE)", "signs": "agree"}, "mean_of_all_copies_eV": {"rev-vdW-DF2": -1.72, "r²SCAN+rVV10": -2.01, "optB88-vdW": -1.52, "RPBE": 0.04}, "in_rev-vdW-DF2": {"copies_by_their_bonds": {"C to 1 Mo (×3); C to 2 Mo (×2); C to 3 Mo": 1, "C to 1 Mo (×2); C to 2 Mo": 1, "C to 1 Mo (×3); C to 2 Mo (×3)": 1, "C to 1 Mo (×4); C to 2 Mo; C to 3 Mo": 1, "C to 1 Mo (×2); C to 3 Mo (×4); H to 1 Mo": 1}, "bonds_to_the_slab_Å": {"C–Mo": "2.08 to 2.67", "H–Mo": "2.15"}, "to_the_nearest_other_copy_Å": "3.05 to 3.22", "mean_bader_charge_e": -1.1, "work_function_eV": 3.5, "largest_move_of_a_slab_atom_Å": 0.21, "structure_Å": "C 5.56 7.46 2.24; C 7.01 7.38 2.15; C 7.57 6.20 1.53; C 6.79 4.97 1.51; C 5.39 5.03 1.73; C 4.74 6.25 2.18; C 1.13 4.75 2.18; C 0.81 5.87 3.01; C -0.47 6.03 3.52; C -1.45 5.06 3.25; C -1.13 3.85 2.63; C 0.23 3.58 2.22; C 2.74 13.97 2.22; C 1.32 13.69 2.09; C 0.87 12.30 2.23; C 1.79 11.27 1.75; C 3.22 11.58 1.57; C 3.67 12.93 1.89; C -2.30 7.30 1.30; C -0.93 7.47 0.87; C -0.13 8.57 1.40; C -0.85 9.66 1.99; C -2.27 9.67 2.07; C -3.02 8.48 1.66; C 7.10 12.95 1.22; C 6.38 11.72 0.79; C 7.13 10.43 1.11; C 8.45 10.63 1.72; C 9.26 11.67 1.06; C 8.51 12.96 0.75"}}], "denser_layers": "With 6 copies DFT's relaxations left no such layer: a copy rose out of contact with the slab (4 starts). Beyond 4 in the cell further copies are unbound against C6H6(g) in every method, so those rows are forced packings. A real layer may saturate well before that.", "whether_the_methods_agree_on_further_copies": {"margin_eV": 0.05, "on_each_member's_sign": {"agree": 4, "disagree": 0, "too_close_to_tell": 1}, "on_each_pair's_order": {"agree": 7, "disagree": 0, "too_close_to_tell": 3}}, "run_times": ["a search for a fragment's layers with the learned potential PET-MAD (207 atoms): 6,317 s on 16 vCPUs (AMD EPYC).", "anneals by molecular dynamics, and relaxations with a learned potential, and not DFT, 6 runs (111 to 171 atoms): 68 to 147 s each on one shared H100.", "relaxations with a learned potential, and not DFT, 6 runs (111 to 171 atoms): 1 to 3 s each on one shared H100.", "rev-vdW-DF2 relaxation of a slab in our DFT code, 27 runs (99 to 171 atoms): 82 to 2,155 s each on 16 vCPUs (AMD EPYC, Intel Xeon).", "rev-vdW-DF2 single point on a slab in our DFT code, with a search for lower electronic states, 7 runs (99 to 159 atoms): 55 to 2,421 s each on 16 vCPUs (AMD EPYC, Intel Xeon).", "r²SCAN+rVV10 single point on a slab in our DFT code, with a search for lower electronic states, 6 runs (99 to 159 atoms): 239 to 852 s each on 16 vCPUs (AMD EPYC, Intel Xeon).", "optB88-vdW single point on a slab in our DFT code, with a search for lower electronic states, 6 runs (99 to 159 atoms): 77 to 360 s each on 16 vCPUs (AMD EPYC, Intel Xeon).", "RPBE single point on a slab in our DFT code, with a search for lower electronic states, 6 runs (99 to 159 atoms): 40 to 258 s each on 16 vCPUs (AMD EPYC, Intel Xeon)."]}